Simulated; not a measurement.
{"formula": "InNbF5", "space_group": "Imma", "property": "magnetic ground state among collinear orders", "method": {"name": "r²SCAN", "program": "dft", "known_error": "On insulators without a U in our tests, it told rightly whether a magnet has a net moment or is an antiferromagnet in 124 of 135, missed measured ordered moments by 0.4 μB on average, and gave an order to 9 of 22 that really have none. Its competing phases and elements may have used any of our builds. Put on one zero, their energies agreed within 0.13 meV per atom in nine of ten, but about one magnetic run in fifty ended in another state."}, "notes": ["The moments are spins alone, and a site's is that within a sphere whose radius is about 0.4 of its atom's shortest bond. That holds only a third to three quarters of a 4d or 5d ion's spin.", "A label such as F3 counts that element's sites, in the structure's order."], "caution": "Some of these results are doubtful; see the notes after them.", "structure": {"cell": {"a": 8.022, "b": 8.438, "c": 7.938}, "sites": [["In", "4e", 0, 0.25, 0.7325], ["Nb", "4c", 0.25, 0.25, 0.25], ["F", "4e", 0, 0.25, 0.1859], ["F", "8g", 0.25, 0.0246, 0.25], ["F", "8i", 0.1829, 0.25, 0.4932]], "relaxed_in": "r²SCAN", "starting_structure": "a calculated one from the Alexandria database"}, "values": {"magnetic_order": "antiferromagnetic", "kind_of_order_is_decided_in_this_method": true, "net_moment_μB_per_formula_unit": 0.0, "site_moments_μB": {"Nb": [0.45, -0.45], "F3": [0.03, -0.03]}, "list_of_orders": [{"order": "spins opposed in half of the Nb–Nb pairs at 3.99 Å and half at 5.73 Å", "energy_meV_per_magnetic_atom": -17.5}, {"order": "spins opposed in none of the Nb–Nb pairs at 3.99 Å and half at 5.73 Å", "energy_meV_per_magnetic_atom": -0.1}, {"order": "spins opposed in none of the Nb–Nb pairs at 3.99 Å and all at 5.73 Å", "energy_meV_per_magnetic_atom": 0.0}, {"order": "parallel spins", "energy_meV_per_magnetic_atom": 0}, {"order": "spins opposed in all of the Nb–Nb pairs at 3.99 Å and half at 5.73 Å", "energy_meV_per_magnetic_atom": 13.5}, {"order": "the ground state's order (spins opposed in all of the Nb–Nb pairs at 3.99 Å and all at 5.73 Å)", "energy_meV_per_magnetic_atom": 13.6}]}, "ground_state": {"method": "r²SCAN", "program": "dft", "energy_above_hull_meV_per_atom": 73}, "notes_on_the_results": {"notes": ["By their coarse meshes of k-points, the list's energies can be several meV off.", "In r²SCAN+rVV10 the crystal comes out ferromagnetic instead.", "Spins are opposed in all of the Nb–Nb pairs at 4.01 Å and in all at 5.79 Å. The spins form alternating (110) layers, 2.9 Å apart. The pairs that F bridges at over 140° are Nb–F–Nb at 4.01 Å (152°), all opposed.", "This is the lowest state found from eight collinear starts. The list's distances and energies, per Nb, are from rougher runs with fewer k-points, on the structure to which parallel spins first relaxed. With the two compared states relaxed and with the full k-points, this state lies 9.3 meV per Nb below parallel spins. The order that is lowest in the list ends 4.5 meV per Nb above this one. The list leaves out further states, from +13.7 up.", "This order ends lower than in the list, after a relaxation that strains the crystal by up to 3.4% and shifts atoms by up to 0.10 Å.", "Without a U, the gap in r²SCAN of a compound with moments on an open d shell can be several times too narrow."]}}